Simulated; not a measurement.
{"formula": "KTlZrS3", "space_group": "P2_1/m", "property": "effective masses", "method": {"name": "r²SCAN+rVV10 without spin–orbit coupling or phonons, as the bare bands' conductivity masses, averaged over each edge's carriers at 300 K", "program": "The DFT code and BoltzTraP2 26.3.1", "known_error": "In our tests against HSE06 with spin–orbit coupling, r²SCAN's mean masses were 8% off for the electrons of 12 semiconductors and 13% off for the holes of nine, which were mostly too light."}, "notes": ["A carrier's mass is the harmonic mean over directions.", "The distance to the next band is the least at one k-point, among the states within 0.1 eV of the edge.", "Coordinates of k are in the reciprocal axes of the conventional cell.", "The remaining notes are on the crystal's structure and ground state.", "The gap in r²SCAN+rVV10 is typically 20 to 30% too narrow, by our tests."], "values": {"electron_mass_mₑ": 1.1, "electron_masses_by_direction_mₑ": {"along b": 0.45, "along c": 3.3, "normal to the bc plane": 6.5}, "electron_density_of_states_mass_mₑ": 2.2, "effective_density_of_conduction_states_at_300_K_per_cm3": 8.1e+19, "conduction_bottom_at": "Γ", "distance_to_the_next_conduction_band_eV": 0.11, "hole_mass_mₑ": 0.67, "hole_masses_by_direction_mₑ": {"at 4° from a": 0.26, "along b": 2.3, "at 4° from the normal to the ab plane": 5.3}, "hole_density_of_states_mass_mₑ": 1.5, "effective_density_of_valence_states_at_300_K_per_cm3": 4.7e+19, "valence_top_at": "zone-boundary point k = (0.5, 0, 0)", "distance_to_the_next_valence_band_eV": 0.19}, "structure": {"cell": {"a": 7.824, "b": 3.808, "c": 10.148, "beta": 96.46}, "sites": [["K", "2e", 0.2452, 0.25, 0.4729], ["Tl", "2e", 0.9502, 0.25, 0.8497], ["Zr", "2e", 0.5887, 0.25, 0.1703], ["S", "2e", 0.3161, 0.25, 0.9819], ["S", "2e", 0.5515, 0.25, 0.7073], ["S", "2e", 0.8679, 0.25, 0.3083]], "relaxed_in": "r²SCAN+rVV10", "starting_structure": "a calculated one, made by putting other elements into a structure from the Materials Project or the Crystallography Open Database and relaxing it with the learned potential PET-OMat"}, "ground_state": {"method": "r²SCAN+rVV10", "program": "dft", "energy_above_hull_meV_per_atom": 0, "magnetic_order": "none"}, "run_times": {"this_property": ["r²SCAN+rVV10 single point with band energies (12 atoms, 30 k-points, bands at 52 k-points): 7 s on 16 vCPUs (Intel Xeon 6975P-C).", "r²SCAN+rVV10 single point with band energies, 4 runs (12 atoms, 30 k-points): from 26 s to 44 s (both of those: bands at 320 k-points) on 4 vCPUs, summing to 2.2 min.", "r²SCAN+rVV10 single point with band energies (12 atoms, 30 k-points, bands at 256 k-points): 3 s on one H100 GPU.", "BoltzTraP2, band interpolation and Boltzmann transport (12 atoms, 4 bands, 804 irreducible k-points): 27 s on 4 vCPUs (Intel Xeon).", "Together these used 13 vCPU-minutes and 3 s of an H100."]}}